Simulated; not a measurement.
{"formula": "ScVO4", "space_group": "I4_1/amd", "property": "point defect", "of": {"defect": "Cr on Sc's site"}, "method": {"name": "r²SCAN supercell at one k-point, searched from several starting structures in PBEsol, relaxed in VASP, given its energies by single points in our DFT code, corrected for its size, and set against HSE06's band edges, with VASP's changes of energy in a larger supercell of 192 atoms", "program": "VASP 6.6.1 for the supercells' structures, with our DFT code for their energies, our DFT code for the band edges and the permittivity, and pydefect 0.10.1 for the correction", "known_error": "Twenty-nine levels of Ti to Cu, nearly all in tetrahedral semiconductors, were 0.2 eV from measured ones on average, but both in gaps of over 3.5 eV were 0.8 too high; formation energies were 0.5 eV off for Schottky and Frenkel pairs, nearly all in halides, and a like calculation of neutral oxygen vacancies was 0.8 eV off; those tests had no larger supercell. All those tests but the oxygen vacancies' had VASP's energies for the supercells, and not our DFT code's. The cells weren't relaxed again in our DFT code, which would usually change the energies only slightly. A capture's relaxation and emission peak are more sensitive to that."}, "notes": ["Charges from +3 to −1 were calculated, in a supercell of 72 atoms whose images lie 9.6 Å apart. There, at one mean-value k-point, away from Γ, VASP relaxed 28 defect structures with PBEsol, and then, with r²SCAN, the best at each charge that the defect held. A relaxation stops, often at its first step in the second functional, once it is predicted to gain under 4 meV more in the first or 8 meV in the second, and that gain is counted. One that runs out of steps may have up to 50 meV left. The size correction (after Kumagai and Oba) uses a static permittivity of 13 to 28 by axis.", "The remaining notes are on the crystal's structure and ground state.", "In our tests on thirteen oxides of pentavalent V, the gap in r²SCAN was from 13% narrower than the measured one to 30% wider, and more often wider."], "caution": "Some of these results are doubtful; see the notes after them.", "values": {"host_band_gap_eV": 4.16, "stable_charges": [3, 2, 1, 0, -1], "transition_levels": [{"charges": "+3/+2", "above_valence_band_eV": 0.31, "below_conduction_band_eV": 3.85}, {"charges": "+2/+1", "above_valence_band_eV": 0.94, "below_conduction_band_eV": 3.23}, {"charges": "+1/0", "above_valence_band_eV": 1.29, "below_conduction_band_eV": 2.87}, {"charges": "0/-1", "above_valence_band_eV": 3.79, "below_conduction_band_eV": 0.37}], "formation_energy_with_fermi_level_at_valence_band_top_eV": {"+3": -1.27, "+2": -0.96, "+1": -0.03, "0": 1.27, "-1": 5.05}, "formation_energy_with_fermi_level_in_mid_gap_eV": 1.27, "growth_for_these_energies": {"favours_the_defect": "most", "chemical_potentials_from_elements_at_0_K_eV": {"Cr": -4.44, "Sc": -8.27}, "in_equilibrium_with": ["solid CrVO₄ from the Materials Project"]}, "unpaired_electrons": {"+3": 0, "+2": 1, "+1": 2, "0": 3, "-1": 4}, "capture_of_a_carrier": {"charge_before": 1, "captures": "electron", "zero_phonon_line_eV": 2.87, "relaxation_energy_eV": 0.76, "mean_phonon_energy_meV": 87, "huang_rhys_factor": 8.8, "classical_barrier_to_nonradiative_capture_eV": 1.47, "emission_peak_if_radiative_eV": 2.11, "emission_width_at_300_K_eV": 0.63}}, "structure": {"origin_choice": 2, "cell": {"a": 6.781, "c": 6.116}, "sites": [["Sc", "4a", 0, 0.75, 0.125], ["V", "4b", 0, 0.25, 0.375], ["O", "16h", 0, 0.0571, 0.197]], "relaxed_in": "r²SCAN", "starting_structure": "a measured one from the Crystallography Open Database"}, "ground_state": {"method": "r²SCAN", "program": "our DFT code", "energy_above_hull_meV_per_atom": 0, "magnetic_order": "none"}, "notes_on_the_results": {"notes": ["Aligned by the mean electrostatic potential, HSE06's valence-band top lies 0.65 eV below r²SCAN's, and its conduction-band bottom 0.53 eV above r²SCAN's, whose gap is 2.99 eV with the supercell's settings. Unless it is said below, a deep level stays put while those edges move, so its depth changes by that edge's shift.", "The formation energies and levels are from single points in our DFT code with r²SCAN, at the same k-point, on the structures that VASP relaxed: the perfect cell's and the defect's at charges of +3, +2, +1, 0 and −1. The elements' energies are our DFT code's too, as the chemical potentials are. The structures, the spins, the orbitals that decide which states count, the changes in the larger supercell and the relaxation that follows a capture are VASP's. So are r²SCAN's own gap and band edges above, and the energy by which the perfect crystal traps a carrier, which therefore compares only roughly with the energies here.", "With r²SCAN, VASP also relaxed the states that are stable or nearly so in a larger supercell, of 192 atoms whose images lie 13.6 Å apart, and corrected them likewise. That changed their energies by +0.20 eV at +3, +0.19 eV at +2, +0.10 eV at +1, +0.04 eV at 0 and +0.01 eV at −1. The results include those changes, while the structures, the relaxation that follows a capture and any other state's energy are the first cell's. Counting from the valence-band top, the first cell alone gave (+3/+2) at 0.32 eV; (+2/+1) at 1.02 eV; (+1/0) at 1.36 eV; (0/−1) at 3.82 eV.", "At a charge of +3, it has 8 O at 1.75 to 2.49 Å, where Sc had 8 O at 2.13 to 2.36 Å. At a charge of +2, with one unpaired electron and 77% of the atoms' spin on one Cr, it has 6 O at 1.71 to 2.08 Å, where Sc had 8 O at 2.13 to 2.36 Å (of which 2 O are now 2.97 to 3.01 Å away), and lies 0.3 Å off the site. At a charge of +1, with two unpaired electrons and 85% of the atoms' spin on one Cr, it has 6 O at 1.87 to 2.06 Å, where Sc had 8 O at 2.13 to 2.36 Å (of which 2 O are now 2.96 to 3.02 Å away), and lies 0.4 Å off the site. At a charge of 0, with three unpaired electrons and 93% of the atoms' spin on one Cr, it has 6 O at 1.97 to 2.05 Å, where Sc had 8 O at 2.13 to 2.36 Å (of which 2 O are now 2.93 to 2.97 Å away), and lies 0.4 Å off the site. At a charge of −1, with four unpaired electrons and 71% of the atoms' spin on one Cr, it has 6 O at 1.96 to 2.11 Å, where Sc had 8 O at 2.13 to 2.36 Å (of which 2 O are now 2.93 Å away), and lies 0.4 Å off the site.", "At a charge of +1 the defect can capture an electron from the conduction-band bottom, which frees 2.87 eV. The atoms then move, by 1.5 amu^½ Å in mass-weighted distance, and give 0.76 eV to phonons, so the emission peaks at 2.11 eV. Of that relaxation, 0.30 eV is the correction for the cell's size, mostly for the ions' polarisation beyond it. The motion and its forces are only those within the cell. By the forces that set off that motion, the phonons' mean energy is 87 meV, and so the Huang–Rhys factor is 8.8. That makes the band 0.60 eV wide at half its height in the cold, and 0.63 eV at 300 K. The two states' parabolas cross 1.5 eV up, which is the classical barrier to capture without light. Any error in HSE06's gap passes into these energies. Stiff modes rule the phonons' mean energy, so the Huang–Rhys factor is a lower bound. This isn't the light of a transition within Cr's own d or f shells, which wasn't calculated. The electron is taken from its band's edge, though by this method it first traps itself in this crystal, by 0.17 eV, which would lower the zero-phonon line by as much. In our tests in GaN, this method's emission peaks were 0.15 to 0.9 eV too low.", "At a charge of +1 and −1 at least one starting structure didn't settle, or rearranged the whole cell, and is left out. Where Cr has a partly filled d or f shell, its levels are less sure, since r²SCAN misplaces such a shell.", "O₂ is taken as no richer than at 1000 K and 1 bar, and all else is at 0 K. With the Fermi level less than 0.48 eV above the valence-band top its energy is below zero, so it would form until it had pushed the Fermi level back.", "The level (+3/+2) lies inside r²SCAN's own valence band, and would leave the gap if it moved with that edge to HSE06's. The level (0/−1) lies inside r²SCAN's own conduction band, and would leave the gap if it moved with that edge to HSE06's. Only the nearest neighbours are listed, so longer bonds may be left out. In such a compound of V, HSE06's gap may be too wide as well as too narrow, and the levels' depths err with it. The edges' error also passes into the formation energies of charged states, and of those with a shallow or localised carrier."]}, "run_times": {"this_property": ["Our DFT code, r²SCAN single point, 7 runs: from 4 s (12 atoms, 4×4×4 k-mesh) to 62 s (72 atoms, 1 k-point, spin-polarised, charged cell) on 4 vCPUs (Intel Xeon), summing to 4.7 min.", "Our DFT code, HSE06 single point (12 atoms, 32 k-points): 7 s on 16 vCPUs (AMD EPYC).", "Our DFT code, r²SCAN single point with band energies (12 atoms, 5×5×5 k-mesh, bands at 4 k-points): 4 s on 4 vCPUs (Intel Xeon).", "Our DFT code, r²SCAN DFPT Γ-point phonons, permittivity and Born charges with their ground state (12 atoms, 4×4×4 k-mesh, further k-points of its own for the field's response): 4 s on one H100 GPU.", "pydefect, finite-size charge corrections, 28 runs: 2 to 6 s each on 4 vCPUs, summing to 74 s.", "Its runs, timed or not, include those on the perfect crystal, and any on an element, but not those behind its hull of competing phases."]}}